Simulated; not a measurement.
{"formula": "Nb2Ru5SnB2", "space_group": "P4/mbm", "property": "plasma frequency and Fermi velocity", "method": {"name": "r²SCAN", "program": "The DFT code and BoltzTraP2 26.3.1", "known_error": "In our tests on 28 metals, its plasma frequencies missed the measured ones by 13% in the median and were mostly too high, most of all in the magnets Fe and FeSn, at 1.7 and 2.6 times the measured."}, "notes": ["BoltzTraP2 interpolated the bands from 220 irreducible k-points. The sums over the Fermi surface are at 300 K, without spin–orbit coupling. The plasma frequency is Drude's, unscreened. All electrons are taken to have one mean free path λ, which isn't calculated. Correlations that make electrons heavier are left out."], "caution": "Some of these results are doubtful; see the notes after them.", "values": {"plasma_frequency_eV": 3.1, "rms_fermi_velocity_1e5_m_per_s": 3.98, "resistivity_times_mean_free_path_1e-16_ohm_m2": 21.6, "lowest_plasma_frequency_eV": 1.37, "highest_plasma_frequency_eV": 5.0, "resistivity_times_mean_free_path_along_best_axis_1e-16_ohm_m2": 8.78, "resistivity_times_mean_free_path_along_worst_axis_1e-16_ohm_m2": 80.1}, "structure": {"cell": {"a": 9.43, "c": 3.008}, "sites": [["Nb", "4g", 0.1765, 0.6765, 0], ["Ru", "2c", 0, 0.5, 0.5], ["Ru", "8j", 0.0707, 0.2216, 0.5], ["Sn", "2a", 0, 0, 0], ["B", "4g", 0.3783, 0.8783, 0]], "relaxed_in": "r²SCAN", "starting_structure": "a calculated one from the Alexandria database"}, "ground_state": {"method": "r²SCAN", "program": "dft", "energy_above_hull_meV_per_atom": 0, "magnetic_order": "none"}, "notes_on_the_results": {"notes": ["The plasma frequency is 1.37 eV in the ab plane and 5.00 along c, with a root mean square of 3.10. On their own k-mesh, these sums have 0.31 states per eV and atom at the Fermi level.", "The resistivity times λ is 80.1 × 10⁻¹⁶ Ω m² in the ab plane and 8.78 along c, with a harmonic mean of 21.6.", "Its free electrons move almost only along one direction. Such a metal often opens a gap by a Peierls distortion, which needs a larger cell or less symmetry than the relaxation allows."]}, "run_times": {"this_property": ["r²SCAN single point with band energies, 5 runs (20 atoms, 162 k-points): from 9 s (bands at 45 k-points) to 43 s (bands at 320 k-points) on 16 vCPUs (AMD EPYC), summing to 2.0 min.", "BoltzTraP2, band interpolation and Boltzmann transport, 3 runs (20 atoms): from 2 s (10 bands, 45 irreducible k-points) to 3 s (11 bands, 220 irreducible k-points) on 4 vCPUs (AMD EPYC), summing to 8 s.", "Together these used 33 vCPU-minutes."]}}